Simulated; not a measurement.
{"formula": "Ba2SnO4", "space_group": "I4/mmm", "property": "barrier to an ion's migration", "of": {"ion": "O", "charge": -2, "mechanism": "vacancy", "path": "the easiest"}, "method": {"name": "r²SCAN in a supercell, on paths from nudged elastic bands in the learned potential PET-MAD", "program": "The DFT code, with UPET 0.3.1 and ASE 3.30 for the paths", "known_error": "For doubly charged ions in crystals without moments we have compared only four barriers with measurements, which plain r²SCAN missed by 0.1 to 0.3 eV, three of them too low."}, "notes": ["The barrier is the least energy, above the lowest form of one isolated vacancy, at which the hops that were found join into an endless path. The energy to make the vacancy, its binding to other defects, and zero-point motion are left out.", "The supercell has 63 atoms and repeats every 11.1 Å, with the crystal's lattice held. The vacancy is made by removing O²⁻, against a uniform background charge, so no polaron goes with it.", "The potential's own values come from structures that the learned potential PET-MAD relaxed and DFT didn't. The potential was trained on r²SCAN, and has no notion of charge.", "Within one search, any second potential only recalculates the energies, with no atom moved, and its figures aren't given here.", "An element's sites are numbered in the order in which the structure lists them.", "Fixed settings of the search for hops, unless a run says otherwise: BFGS relaxes the defect's forms to 0.015 eV/Å or for 150 steps, whichever comes first. A band starts with 5 to 9 images between its ends, and has springs of 1 eV/Å² and the improved tangent. FIRE moves it to 0.3 eV/Å or for 25 steps, and then, with its top image climbing and looser limits for the others, to 0.04 eV/Å or for 80 steps. A band that passes a resting place is split there. A top image that hasn't settled is then moved on its own, by BFGS. A hop is given up if its ends relax to other places, if over 0.12 eV/Å is left on its top image, or if an atom jumps over 2.2 Å between images. In a larger cell BFGS relaxes each form and saddle to 0.01 eV/Å or for 110 steps, with a saddle kept from moving along its band. Any band still running 120 minutes into the search is stopped, and so is any relaxation at 180 minutes.", "Fixed settings of DFT's correction of a hop: it takes up to 10 quasi-Newton steps, which start from the potential's force constants and move no atom over 0.2 Å. They end once the next is predicted to change the energy by under 0.02 eV, or 0.06 after the last that is allowed, and that change is added. A saddle whose first forces reach 0.15 eV/Å (rms) is also tested by a step off it, if any step is left.", "The values leave out spin–orbit coupling.", "The remaining notes are on the crystal's structure and ground state.", "The gap in r²SCAN is typically 20 to 30% too narrow, by our tests."], "caution": "Some of these results are doubtful; see the notes after them.", "values": {"barrier_eV": 0.59, "path_crosses_the_crystal": "in the ab plane", "hops_calculated_in_DFT": [{"between": "O2 and O1", "length_Å": 2.93, "direction": "in the bc plane", "saddle_above_the_lowest_form_eV": 0.59}], "energy_above_the_lowest_form_eV": {"O2": 0.0, "O1": 0.06}, "neighbours_of_the_moving_ion": {"at_the_limiting_saddle": "1 Sn at 1.95 Å and 2 Ba at 2.51 Å", "nearest_other_atom_there": "O at 2.80 Å", "nearest_Sn_there_had_they_not_moved": "1.84 Å", "nearest_Sn_when_it_is_on_its_lattice_site": "2 at 2.08 Å"}, "by_the_learned_potential_alone": {"barrier_without_size_correction_eV": null, "energies_along_the_limiting_hop_without_size_correction_eV": [0.0, 0.19, 0.61, 0.75, 0.52, 0.19, 0.04], "limiting_hop_bows_by_Å": 0.3}}, "structure": {"cell": {"a": 4.158, "c": 13.315}, "sites": [["Ba", "4e", 0, 0, 0.3539], ["Sn", "2a", 0, 0, 0], ["O", "4c", 0, 0.5, 0], ["O", "4e", 0, 0, 0.1552]], "relaxed_in": "r²SCAN", "starting_structure": "a measured one from the Crystallography Open Database"}, "ground_state": {"method": "r²SCAN", "program": "dft", "energy_above_hull_meV_per_atom": 0, "magnetic_order": "none"}, "notes_on_the_results": {"notes": ["As the potential relaxes it in this supercell, without DFT, the vacancy is lowest at O2. It is 0.04 eV higher at O1.", "The barrier isn't corrected for the strain between the defect and its periodic copies, which is often worth 0.1 eV. The potential's correction, from a cell of 252 atoms (17.6 Å), wasn't applied, since its energies, on structures that it relaxed and DFT didn't, shift there against each other by up to 0.16 eV, which is more than strain would explain, so the cell's size may matter more than usual. By a sum over point charges, the charge's interaction with its copies makes the barrier too high by about 0.5 eV divided by the static permittivity, which wasn't calculated.", "On the potential's vacancy and saddle, r²SCAN found forces of 0.16 eV/Å (rms). Relaxing them in r²SCAN moved atoms by up to 0.06 Å. That took 1 step for the vacancy and 1 step for the saddle.", "Joining hops into one network in all three directions takes 2.09 eV, by a calculation that rests partly on structures which only the potential relaxed.", "The potential's own barrier has no value, since the top of a hop that may decide the barrier changes from 0.75 to 0.59 eV between supercells of 63 and 252 atoms. Taken as they stand, its energies give 0.75 eV in this supercell.", "The search follows a limited number of forms and hops, and can miss a lower path. Of 8 candidate hops, 5 were followed to a saddle."]}, "run_times": {"this_property": ["The learned potential PET-MAD, relaxations and nudged elastic bands for a vacancy's hops (62 atoms, at least 5 paths, minima and saddles relaxed again with 251 atoms): 5.5 min on 16 vCPUs (AMD EPYC).", "The learned potential PET-MAD, finite-difference Hessian to precondition DFT's steps, 3 runs (62 atoms): 50 to 53 s each on 4 vCPUs (AMD EPYC), summing to 2.5 min.", "r²SCAN single point, 7 runs (62 atoms, 1 k-point, charged cell): 18 to 19 s each on 4 vCPUs (AMD EPYC), summing to 2.2 min.", "Together these used 1.8 vCPU-hours."]}}